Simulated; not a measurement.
{"material": "amorphous Al₇₃Si₂₂Ba₅ oxide", "nominal_atomic_percent": {"Al": 28.24, "Ba": 1.93, "O": 61.32, "Si": 8.51}, "how_its_cells_were_made": "The learned potential PET-MAD-S 1.6 cooled 6 melts of about 100 atoms (starting temperature 3700 to 4100 K) at 81 to 89 K/ps, with its pressure corrected to DFT's, to 45% of their starting temperature, and then to 300 K in a few ps. VASP, in r²SCAN+rVV10 without spin, then relaxed each glass's atoms and volume at 0 K. Springs kept the hot anions from pairing. So fast a quench leaves more disorder than a real glass has, and the composition may really crystallise or unmix.", "cells": 6, "density": {"method": "The volume that VASP's r²SCAN+rVV10 gave after the learned potential's quench.", "known_error": "It was 4% from the measured density (root mean square) in 45 oxide glasses and dense films.", "g_per_cm3": 3.07}, "thermal_conductivity": {"method": "Calculated by the harmonic theory of Allen and Feldman, in r²SCAN+rVV10 without spin, by our plane-wave PAW DFT code. That relaxed each cell's atoms again at its volume, to 0.003 eV/Å, and found its force constants by perturbation theory, at 500 eV and Γ. They were interpolated to 4×4×4 wavevectors, with the long-ranged forces of the Born charges. A mode's diffusivity sums its couplings to the others by the heat flux, and we gave that sum's delta function a Gaussian's standard deviation of 1.5 meV, which is four spacings of the lower half of the modes. The modes have Bose–Einstein statistics, and the structure is frozen at every temperature. Anharmonicity, the long free paths of sound waves, any electrons' heat and a film's interfaces are left out.", "known_error": "It usually reads low, and it failed its check on films. For about 55 bulk oxide glasses at room temperature, it gave a median 0.8 of the measured value, and 0.65 to 1.1 for eight in ten. About a quarter of those were measured as diffusivities, which we multiplied by our own heat capacities. For 19 oxide and nitride films the median was 0.8 too, but that range was 0.5 to 1.6, and it predicted the changes between one laboratory's films no better than assuming none. In–Zn and In–Ga–Zn oxides read 0.45 to 0.75, and no oxide of Hf or Zr could be checked. Other temperatures are nearly unchecked, and the cold values can be much lower still, as Si₃N₄'s was at 100 K.", "numerical_tests": "In tests on three to fourteen oxide cells each, other k-points, a higher cutoff or HSE06 moved the value at 300 K by under 2%. Twice the atoms moved Al₂O₃'s by 2%, and SiO₂'s by −1 ± 8%. VASP's force constants, with our own sum, agreed within 3% in two cells.", "at_300_k_w_per_m_k": 1.16, "its_standard_error_over_the_cells": 0.02, "by_cell_at_300_k_w_per_m_k": {"1": 1.06, "2": 1.13, "3": 1.18, "4": 1.2, "5": 1.18, "6": 1.22}, "thermal_diffusivity_at_300_k_mm2_per_s": 0.536, "by_temperature_w_per_m_k": {"100 K": 0.486, "150 K": 0.737, "200 K": 0.925, "250 K": 1.06, "300 K": 1.16, "400 K": 1.29, "500 K": 1.37, "600 K": 1.42}}, "minimum_thermal_conductivity": {"method": "Cahill and Pohl's formula, for comparison, with the speeds of sound from Voigt's averages of VASP's r²SCAN+rVV10 elastic constants. For those a learned potential proposed how the ions follow a strain.", "known_error": "For about 75 oxides and nitrides, the value at 300 K was a median 1.0 times the measured one, and 0.7 to 1.6 for eight in ten. Such cells' Young's moduli average about a fifth under the measured ones, so the speeds are probably a tenth low.", "longitudinal_and_transverse_speeds_km_per_s": [6.62, 3.78], "at_300_k_w_per_m_k": 1.2, "at_high_temperature_w_per_m_k": 1.5}, "thermodynamics": {"method": "Our harmonic sums over the same r²SCAN+rVV10 modes of our DFT code, at constant volume.", "known_error": "They weren't checked against measurements. They leave out anharmonicity, expansion, the glass transition and the configurational entropy.", "heat_capacity_j_per_g_k": {"100 K": 0.23, "150 K": 0.38, "200 K": 0.511, "250 K": 0.619, "300 K": 0.706, "400 K": 0.83, "500 K": 0.908, "600 K": 0.959}, "vibrational_entropy_at_300_k_j_per_k_and_mole_of_atoms": 14.3, "zero_point_energy_mev_per_atom": 92.5}, "vibrations": {"method": "Our sums over the same harmonic r²SCAN+rVV10 modes and Allen–Feldman diffusivities of our DFT code, with the cells pooled. A participation ratio is 1 where all atoms share a mode's energy equally.", "known_error": "They weren't checked against measurements. In four cells of various glasses, VASP's wavenumbers agreed within about 5 cm⁻¹ (root mean square). So small a cell describes the lowest band poorly, and overstates a localised mode's participation ratio.", "columns": ["per cent of the modes", "their mean diffusivity in mm²/s", "per cent of the conductivity at 300 K", "their mean participation ratio at Γ", "per cent of the infrared intensity at Γ, by the Born charges of every cell"], "by_wavenumber_per_cm": {"0 to 100": [4.5, 0.821, 10.7, 0.16, 0.8], "100 to 200": [11.8, 0.715, 23.6, 0.46, 1.6], "200 to 300": [13.7, 0.635, 22.5, 0.49, 3.8], "300 to 400": [13.9, 0.553, 17.9, 0.48, 7.1], "400 to 500": [11.3, 0.452, 10.4, 0.46, 9.9], "500 to 600": [9.8, 0.389, 6.5, 0.4, 10.8], "600 to 700": [9.7, 0.308, 4.1, 0.35, 16.0], "700 to 800": [7.9, 0.262, 2.3, 0.27, 14.9], "800 to 900": [5.7, 0.201, 1.0, 0.15, 12.0], "900 to 1000": [5.8, 0.151, 0.6, 0.12, 9.5], "1000 to 1100": [3.9, 0.156, 0.3, 0.08, 8.8], "1100 to 1200": [1.6, 0.137, 0.1, 0.05, 3.6], "1200 to 1300": [0.4, 0.06, 0.0, 0.02, 1.3]}}, "dielectric_response": {"method": "Perturbation theory in r²SCAN+rVV10 by our DFT code, on a shifted 2×2×2 mesh, with the ions' part from the harmonic modes at Γ. One soft mode can dominate that part in a cell, so these are medians over every cell.", "known_error": "These weren't themselves checked against measurements. In 356 oxide cells both constants were a median 2% above those of a method in VASP, whose static constant erred by about 25% against measured oxides. That one was 1.6 to 1.8 times too high for five of nine films with much La or Zr, and only 0.4 to 0.6 of the four highest measured constants, those of Nb₂O₅, SrTa₂O₆, LaLuO₃ and a bismuth borate.", "electronic_dielectric_constant": 2.66, "static_dielectric_constant": 8.1, "mean_born_charges_e": {"Al": 2.72, "Ba": 2.65, "O": -1.77, "Si": 3.12}}, "run_times": ["r²SCAN+rVV10 relaxation, perturbation theory with a field and Allen–Feldman sums in our DFT code, 6 runs (98 to 101 atoms): 336 to 756 s each on 16 vCPUs (AMD EPYC, Intel Xeon)."]}